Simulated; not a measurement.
{"formula": "Co2S3", "space_group": "R-3c", "property": "band gap under pressure", "method": {"name": "r²SCAN, from cells of slightly less and more volume with the shape and atoms relaxed, at 0 K", "program": "dft", "known_error": "In our tests of r²SCAN on nine mostly stiff crystals without moments, the gap's dE/d ln V was on average 1.0 eV from the measured one and its dE/dP 7 meV per GPa, though a soft crystal's error per GPa can be many times that."}, "caution": "The crystal's structure or ground state is in some doubt; see the notes after the results.", "structure": {"cell": {"a": 5.664, "c": 15.065}, "sites": [["Co", "12c", 0, 0, 0.1509], ["S", "18e", 0.303, 0, 0.25]], "relaxed_in": "r²SCAN", "starting_structure": "a calculated one from the Materials Project"}, "values": {"gap_slope_with_pressure_meV_per_GPa": null, "gap_slope_with_log_volume_eV": null, "least_direct_gap_slope_with_log_volume_eV": null, "hydrostatic_bulk_modulus_GPa": 144}, "ground_state": {"method": "r²SCAN", "program": "dft", "energy_above_hull_meV_per_atom": 23, "band_gap_eV": 0.06, "magnetic_order": "none"}, "notes_on_the_results": {"notes": ["With 1% less and more volume (steps of 0.01 in ln V), and the shape and atoms relaxed, the pressure changes by +1.47 and −1.40 GPa, which is a bulk modulus of 144 GPa. Each 1% of volume changes a by 0.30% and c by 0.40%.", "The r²SCAN gap falls under 0.05 eV, which counts as none, when squeezed, so no slope is given. From the squeezed cell to the stretched one, the conduction bands begin 0.044, 0.062 and 0.080 eV above the top of the valence bands.", "The remaining notes are on the crystal's structure and ground state.", "Learned potentials relaxed some other structures of this formula and put them higher, and DFT didn't calculate them, so one may still be lower.", "In r²SCAN, a gap as narrow as this crystal's is often half the real one, or less."]}, "run_times": {"this_property": ["r²SCAN relaxation in a fixed cell, 5 runs (10 atoms, 9×9×9 k-mesh): from 7 s (1 step) to 13 s (4 steps) on 16 vCPUs (AMD EPYC), summing to 50 s.", "r²SCAN single point with band energies, 2 runs (10 atoms, 7×7×7 k-mesh, bands at 190 k-points): 9 s each on 16 vCPUs (AMD EPYC).", "Together these used 18 vCPU-minutes."]}}